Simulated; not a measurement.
{"film": "amorphous In–Sn oxide (In:Sn = 1:1)", "defect": "an oxygen vacancy", "series": "Oxygen vacancies in amorphous In–Sn oxide (In:Sn = 1:1), from site to site", "method": "Plane-wave PAW DFT in our DFT code, at the one k-point (¼, ¼, ¼) and at the film's own fixed lattice. r²SCAN found the structures, with the middle of a smooth cutoff at 330 eV in the searches and then at 540 eV. HSE06, DD-PBE0 and HISS are single points at those structures, at 510 eV. DD-PBE0 has 1/ε∞ = 0.252 of exact exchange, by the film's calculated ε∞, and HISS is a double range-separated hybrid. An even number of electrons was relaxed without spin, and then tested for a lower magnetic state in r²SCAN, but in the hybrids only at saddles with a narrow gap. \"HSE06, relaxed\" is no single point, but has each structure converged again in HSE06. At each charge DFT relaxed starting structures about the site, and for a full shell that stayed there a learned potential proposed more. The lowest form at the site was taken, which needn't be the lowest in the cell. Where hops were searched, it then settled, step by step, into any lower minimum that it reaches with its electrons kept, either over less than 0.2 eV or, if that minimum is no hop away, by a way no higher than its lowest hop. Values are for the settled form unless they say otherwise. A vacancy lies at that O site of the perfect film which is left over when all O are matched to those by the least movement, so it can move while trapped electrons stay on some of the same metals. An ionised one often settles at another site, and its main level then includes that move. Annealing, which wasn't done, would let an ionised one find lower sites and the glass close up further about it, and so raise its levels. Where no other start held two electrons, some moved metals or an O by 1 to 3 Å to make room for them, and how fast such a form arises is unknown. A formation energy has the Fermi level at the conduction edge, counts O from ½O₂ and H from ½H₂ at rest, and has Kumagai and Oba's correction for a charge's images. A level (q/q′) is the Fermi level at which those charges tie. Levels are counted from the same method's conduction edge in the perfect cell, with its atoms at rest, so a negative one is in the gap and a positive one in the band. That edge is at Γ, from a 2×2×2 mesh. Electrons that spread over more than a quarter of the atoms are the band's, and give no value. Atoms' shares and charges, lengths and harmonic wavenumbers are r²SCAN's. A free energy adds the ideal gas and three modes for each atom that comes or goes, and no other change in the film's vibrations or edges. To see whether the glass itself had relaxed, each full shell's form was undone, with any missing O put back in the best of up to 25 holes. A form one hop away wasn't, and may include such a gain. It's the end of one of the lowest few hops, and others may end lower. A metal counts as bonded to O and to H within 2.65 and 2.45 Å for In and 2.6 and 2.35 Å for Sn. A bond to O is broken or made if it passes that by 0.15 Å on both sides. Coordinates are in Å from the O, the vacant site, the H or the middle of two H.", "film's_making": "The film is modelled by 6 cubic and periodic cells of 154 atoms, with no surface and no hydrogen of their own. They're fully oxidised (In at +3, Sn at +4), so no cation dopes them, and they have no carriers. A learned potential cooled each from a melt, at 30 K/ps from 1,900 to 700 K, at no pressure. Its cations began mixed at random, and cells so small can't show whether they would separate. 1 more of this film's cells was dropped for beginning to crystallise. r²SCAN relaxed the cells to zero pressure, though a cube keeps a shear stress, mostly of 1 to 2 GPa, and aged them: it put a vacancy (neutral, and +2) or a proton at each O, or a hydride beside each metal atom, relaxed, undid that and relaxed again, and kept forms that were over 0.04 eV lower with no O–O or metal–metal bond. A wider search can still find lower ones. A sputtered or ALD film isn't made so, and its structure may differ.", "known_errors": "A random sample of defects was repeated, across some tens of amorphous oxides of In or Sn with various other cations. At the same structures, 34 r²SCAN levels differed in VASP by 0.03 eV, and 70 formation energies by 0.05 (root mean squares; 2 and 4% of the gap). From each method's conduction edge, 136 levels lay on average 0.53 eV higher in r²SCAN than in the RPA with G₀W₀'s edge, and 0.38 higher in HSE06 (20 and 14% of G₀W₀'s gap). DD-PBE0's and HISS's differed from the RPA's by 2 and 4% of it (root mean squares), though their gaps are 19 and 23% wider. None of those was a one-electron level, or that of a hydroxyl's own search. The following tests are of the same methods in amorphous In–Ga–Zn oxides, and not in this film. At 34 sites r²SCAN's search was repeated with twice the effort and another seed. Of their 60 forms, 49 kept their energy within 0.05 eV. Seven came out lower, by up to 0.4 eV (about 30% of r²SCAN's gap), and four higher, by up to 0.75. Forms in five compositions were relaxed again in cells eight times as large, in r²SCAN at the lower cutoff and with no new search. Some bare vacancies then gave their electrons to the band, and fell by 0.4 to 1.5 eV (30% of r²SCAN's gap or more), so the small cell can hold forms that a film wouldn't. They were all three neutral ones whose filled level lay within 0.3 eV of the conduction edge, three of 13 from there to 0.7, and seven of nine at +1 within 0.6, but none of 13 deeper forms. With electrons kept at the defect, 39 levels moved by 0.05 eV (root mean square; 4% of that gap), and 81 formation energies by 0.06, but 20 others, in which more than five atoms move over 0.5 Å, by 0.18 (15%). Where the ionised vacancy barely stays at its site, how far it settles depends on the search. ", "lab_check": "Nothing that this method gives for defects in this film has been checked against measurements. Against six measured amorphous oxides with Sn or Mg, HSE06's gaps were on average 31% too narrow, and HISS's and DD-PBE0's 12 and 15% off (root mean squares). What follows is of the same method in oxides of In, Ga and Zn alone. We found no measured thermodynamic level or formation energy of this defect in an amorphous film, so those and their trends with composition are unchecked. In crystalline ZnO, each method makes the vacancy deep, with no stable +1 charge, as is observed. Its filled level's depth there was 32% (1.0 eV) less than its absorption peak's energy in HSE06, which misses our bar of 0.8 eV, and 9 to 11% less in DD-PBE0 and HISS. With no bar set, 53 neutral vacancies' filled levels in amorphous InGaZnO₄ were compared with the mean optical depths of states in two sorts of transistor, which were put down to vacancies only by comparison with DFT. On average HSE06's were 17 and 31% too shallow, DD-PBE0's 36 and 13% too deep, and HISS's within 15%. HSE06's gap of amorphous InGaZnO₄ is 21% under measured ones, and DD-PBE0's and HISS's are 8 to 9% over.", "cell": {"atoms": "In28 Sn28 O98", "side_Å": 12.62, "film's_density_g/cm³": 6.7}, "site": "cell 2, site 89 (In2Sn2), an O that was chosen at random, apart from its cell's others", "that_O_in_the_perfect_film": {"its_metals_(and_how_many_O_each_has)": "Sn at 2.09 Å (6 O), Sn at 2.15 Å (6 O), In at 2.24 Å (7 O), In at 2.57 Å (6 O)", "Bader_charge_e": -1.32, "electron's_potential_energy_over_the_mean_at_O_eV": 0.07, "atoms_within_3.5_Å_xyz": "O 0.00 0.00 0.00; Sn 1.96 0.71 -0.01; Sn 0.28 -1.09 1.83; In 0.10 -0.24 -2.23; In -2.54 -0.33 -0.01; O 2.27 -0.71 1.37; O -1.75 -1.09 1.80; O 1.46 1.54 -1.75; O 0.51 -2.73 0.64; O -1.97 -0.79 -1.97; O 2.34 -1.11 -1.31; O 1.40 2.54 0.81; O 0.14 0.57 3.09; O -2.79 1.54 -0.93; O -2.04 2.24 1.55"}, "cell's_gap_eV": {"r²SCAN": 0.89, "HSE06": 1.88, "DD-PBE0": 2.6, "HISS": 2.84, "HSE06, relaxed": 1.97}, "calculated_static_permittivity_in_the_correction": 15.3, "charges": [{"charge": "+2", "starting_structures": "28, of which 3 went to another place or bonding", "film's_change": {"furthest_move": "O by 0.67 Å", "move_over_0.5_Å": "3 O, 1 In and 1 Sn", "bonds_broken": "1 In–O and 2 Sn–O", "bonds_made": "2 In–O and 1 Sn–O"}, "atoms_within_3.5_Å_xyz": "Sn 2.18 0.65 0.07; In 0.05 -0.09 -2.48; O -1.63 -0.75 1.72; O 1.31 1.40 -1.59; O 1.93 -0.65 1.48; O 0.35 -2.56 0.54; Sn 0.17 -1.42 2.27; In -2.75 -0.37 0.02; O -1.90 -0.61 -1.94; O 2.42 -1.07 -1.16; O 1.46 2.49 0.80; O -2.85 1.56 -0.78; O -1.88 2.28 1.58; O 0.15 0.22 3.48", "formation_energy_eV": {"r²SCAN": 3.0, "HSE06": 2.84, "DD-PBE0": 3.49, "HISS": 3.73, "HSE06, relaxed": 2.92}, "of_which_the_images'_correction_in_r²SCAN_eV": 0.33, "a_lower_form_one_hop_away": {"hop": "the vacancy moves", "barrier_in_r²SCAN_eV": 0.4, "formation_energy_eV": {"r²SCAN": 2.29, "HSE06": 2.33, "DD-PBE0": 2.97, "HISS": 3.36, "HSE06, relaxed": 2.39}}}, {"charge": "+1", "starting_structures": "4, of which 4 gave electrons to the conduction band", "no_form": "r²SCAN found none here, and the hybrids weren't tried."}, {"charge": "0", "starting_structures": "35, of which 10 gave electrons to the conduction band", "trapped_electrons": {"of_the_highest_filled_level": "Sn with 4 O has 21% (and gains 0.79 e), Sn with 5 O has 9% (and gains 0.31 e)", "closest_of_those_metals": "Sn–Sn at 2.85 Å, against 3.08 in the perfect film"}, "film's_change": {"furthest_move": "Sn by 0.42 Å", "bonds_broken": "1 Sn–O", "bonds_made": "1 In–O"}, "atoms_within_3.5_Å_xyz": "Sn 1.66 0.88 0.23; Sn 0.39 -1.07 1.87; In 0.27 -0.35 -2.32; O -1.67 -0.94 1.71; O 1.40 1.46 -1.67; O 0.43 -2.60 0.50; In -2.69 -0.40 -0.07; O -1.79 -0.80 -1.92; O 2.41 -0.80 1.29; O 2.14 -1.31 -1.51; O 1.29 2.79 0.83; O -2.74 1.51 -0.88; O 0.14 0.52 3.22", "trapped_electrons'_Kohn–Sham_level_eV": {"r²SCAN": -0.33, "HSE06": -0.79, "DD-PBE0": -1.45, "HISS": -1.26, "HSE06, relaxed": -0.95}, "formation_energy_eV": {"r²SCAN": 3.85, "HSE06": 3.58, "DD-PBE0": 3.61, "HISS": 4.03, "HSE06, relaxed": 3.59}, "a_lower_form_one_hop_away": {"hop": "the vacancy moves", "barrier_in_r²SCAN_eV": 0.99, "formation_energy_eV": {"r²SCAN": 3.57, "HSE06": 3.33, "DD-PBE0": 3.35, "HISS": 3.74, "HSE06, relaxed": 3.32}}}], "level_(+2/0)_from_the_conduction_edge_eV": {"r²SCAN": 0.42, "HSE06": 0.37, "DD-PBE0": 0.06, "HISS": 0.15, "HSE06, relaxed": 0.33}, "that_level_with_the_lower_forms_one_hop_away_eV": {"r²SCAN": 0.64, "HSE06": 0.5, "DD-PBE0": 0.19, "HISS": 0.19, "HSE06, relaxed": 0.47}, "stable_charge_at_the_conduction_edge,_before_any_hop": {"r²SCAN": "+2", "HSE06": "+2", "DD-PBE0": "+2", "HISS": "+2", "HSE06, relaxed": "+2"}, "those_methods_agree_on_it": true, "notes": ["At charge 0, r²SCAN's search found a way under 0.2 eV high on which it gives electrons to the conduction band."], "note_on_the_runs": "A run of rough relaxations has up to four, with the time of all and the steps of the longest.", "run_times": ["rough r²SCAN relaxations of a search, in our DFT code, 29 runs (153 to 154 atoms): 81 to 1,482 s each on 4 vCPUs (AMD EPYC, Intel Xeon).", "relaxations with a learned potential, and not DFT, 2 runs (153 atoms): 6 to 7 s each on one shared H100.", "r²SCAN relaxation and single point, in our DFT code, 4 runs (153 to 154 atoms): 151 to 421 s each on 8 vCPUs (AMD EPYC, Intel Xeon).", "single points in HSE06, DD-PBE0, HISS, with the search for lower states, in our DFT code, 3 runs (153 to 154 atoms): 34 to 40 s each on one H100.", "HSE06 relaxation and single point, in our DFT code, 3 runs (153 to 154 atoms): 21 to 30 s each on one H100.", "the molecule O₂ in each method, in our DFT code (2 atoms): 72 s on one H200.", "r²SCAN force constants by finite differences, in our DFT code (154 atoms): 172 s on 8 vCPUs (AMD EPYC).", "single points in r²SCAN, HSE06, DD-PBE0, HISS, with the search for lower states, in our DFT code (154 atoms): 115 s on one H100.", "single points in HSE06, with the search for lower states, in our DFT code (154 atoms): 40 s on one H100."]}